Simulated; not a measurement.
{"formula": "Ba2TiGe2O8", "space_group": "P4bm", "property": "the electronic and static permittivities, Born charges and optical vibrations at Γ", "method": {"name": "the dielectric response, starting from the crystal as relaxed in PBEsol", "program": "our DFT code", "run_in": "PBEsol", "as_run": ["Our DFT code calculated the response to a field and the vibrations at Γ by perturbation theory in PBEsol, for the relaxed crystal."], "by_quantity": ["birefringence: PBEsol, of the electrons alone, at long wavelengths; in size", "refractive index: PBEsol, of the electrons alone, at long wavelengths"], "in_general": "Perturbation theory gives the electronic permittivity and, except in most magnets, the Born charges. Where it can't take the ground state's functional, another stands in. Harmonic vibrations give the ions' part. Against measurements, r²SCAN's electronic permittivity was typically 5% off (HSE06's 2%), at worst 31% high or 66% low, and the top frequency 3%. Across 120 crystals, r²SCAN's static permittivity was typically 4% off below 20, and 21% above. Our DFT code gives the electrons' response and force constants. A repeat uses VASP. Our own scripts take slopes where runs give only forces or Berry phases, impose symmetry and sum rules, find the modes, and apply Gonze and Lee's formulas."}, "notes": ["Our DFT code calculated the response to a field and the vibrations at Γ by perturbation theory in PBEsol, for the relaxed crystal."], "caution": "Some of these results are doubtful; see the notes after them.", "structure": {"cell": {"a": 8.733, "c": 5.342}, "sites": [["Ba", "4c", 0.1717, 0.6717, 0], ["Ti", "2a", 0, 0, 0.4363], ["Ge", "4c", 0.3676, 0.8676, 0.4756], ["O", "2a", 0, 0, 0.7517], ["O", "2b", 0.5, 0, 0.3344], ["O", "4c", 0.3724, 0.8724, 0.797], ["O", "8d", 0.081, 0.1979, 0.3211]], "relaxed_in": "PBEsol", "starting_structure": "a measured one from the Crystallography Open Database"}, "values": {"electronic_permittivity": 3.55, "static_permittivity": null, "refractive_index": 1.884, "birefringence": 0.038, "lowest_optical_vibration_at_Γ_in_cm⁻¹": 24, "highest_vibration_at_Γ_without_the_longitudinal_shift_in_cm⁻¹": 886, "highest_vibration_at_Γ_with_the_longitudinal_shift_in_cm⁻¹": 921}, "notes_on_the_results": {"notes": ["Electronic permittivity ε∞, with the ions held: 3.60 in the plane of a and b and 3.45 along c, with a mean of 3.55. Well below the gap and above the vibrations, the mean gives a refractive index of 1.884, and the birefringence is 0.038, with the lower index for a field along c.", "Born charges in e, as means over directions, with their range over an element's sites: Ba +2.78, Ti +3.93, Ge +3.18, O −2.16 to −1.50.", "The static permittivity is too unsure to count as a result. It rests on a polar vibration so soft, at 24 cm⁻¹, that a small error in the forces would change it by more than a fifth. As calculated, the static permittivity would be 49.8 in the plane of a and b and 9.12 along c, with a mean of 36.2. The polar vibrations' mean frequency, weighted by what each adds and taken over inverse squares, is only roughly 27 cm⁻¹.", "Optical vibrations at Γ, without the longitudinal shift, run from 24 to 886 cm⁻¹, and number 75. The lowest one's kinetic energy is 57% Ba and 29% O, and the highest one's 81% O and 16% Ti. With the field that a long polar wave brings, the highest frequency in any direction is 921 cm⁻¹, and that vibration's kinetic energy is 76% O and 19% Ti."], "on_the_method": {"caveats": ["The static permittivity is too unsure to count as a result. It rests on a polar vibration so soft, at 24 cm⁻¹, that a small error in the forces would change it by more than a fifth."]}}, "run_times": {"this_calculation": ["Our DFT code, PBEsol DFPT Γ-point phonons, permittivity and Born charges with their ground state (26 atoms, 24 k-points, further k-points of its own for the field's response): 73 s on 16 vCPUs (Intel Xeon)."]}}